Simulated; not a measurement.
{"fragment": "cyclo[C(CH2)CHCHCHCH]", "formula": "C6H6", "face": "Ru(0001)", "about": "Part of a network of reactions for the thermal atomic layer deposition of Ru on itself. The slab was cut from the crystal at rev-vdW-DF2's lattice (a = 2.711, c = 4.276 Å), and is 6.4 Å thick, with its lowest 50% of atoms held. In rev-vdW-DF2's tests of this slab with Cl, CO and an adatom, a finer k-mesh than the energies' moved an energy of adsorption by up to 0.01 eV (0.5%), a wider cell (where the site was the same) by 0.01 eV (0.6%), and more held layers by 0.07 eV (3.3%), where the percentages are of those energies' mean size.", "method": "Plane-wave PAW DFT. rev-vdW-DF2 made the structures and vibrations, from starts that learned potentials proposed, and r²SCAN+rVV10, optB88-vdW and RPBE are single points on those structures. optB88-vdW is close kin to rev-vdW-DF2, so their agreement shows little, and RPBE has no dispersion, so it binds large fragments too weakly. A star marks what is adsorbed. Each fragment is alone in its cell on a clean face, where a film that grows is crowded and rough. Energies are electronic, with no zero-point energy unless they say so. The slab is Ru64, with its lowest 32 atoms held, in a cell of 1.02 nm² by 22.5 Å, with a dipole correction. Its k-mesh is 2×2 shifted for structures and 3×3 shifted for energies, which are extrapolated from a Gaussian smearing of 0.2 eV. Each energy had a search for lower electronic states. rev-vdW-DF2's also tested for a magnet, and the other methods have spin only where it found one. Free molecules and solids were relaxed in rev-vdW-DF2 too, in cells and meshes of their own, and each method has one cutoff for them and the slab. Atoms count as bonded within 1.22 times the sum of their covalent radii plus 0.1 Å, and hollows of different stacking aren't told apart. Wavenumbers are with the slab held still, so by the reduced mass the stretch of a bond to one of its atoms is too low, by up to about half where that atom is much the lighter.", "search": "The learned potential PET-MAD relaxed 112 starts, which were made by docking it at random sites. It then tried 96 changes to the lowest. Another learned potential relaxed 144 more starts. DFT relaxed 4 of the proposed structures.", "known_errors": ["Against 9 binding energies of H, O and small molecules on Ru, Rh and Ir, derived from measurements, the mean absolute error was 0.33 eV (29% of the mean size) in rev-vdW-DF2, 0.49 (43%) in r²SCAN+rVV10, 0.33 (29%) in optB88-vdW and 0.29 (25%) in RPBE. In rev-vdW-DF2, all of them were too strong. RPBE's error is mostly that of NH₃ and two alkanes, which it binds too weakly or not at all. In rev-vdW-DF2, 7 differences between them of over 0.2 eV (0.61 on average) were 25% off, and 100% had the right sign. So rev-vdW-DF2 missed our pass mark (0.2 eV and 25%, with differences under 50% off and 85% right in sign). Trends between faces are barely tested. No measured case had a halogen, a precursor or a large ligand, or was on Mo or a compound.", "A random 75 early fragments were searched again, about three times as hard and from another seed. In rev-vdW-DF2 that found a state over 0.1 eV lower (3% of a mean formation energy) in 6 of them, by at most 0.8 eV. The larger ones among them had had about 50 to 65 starts on PET-MAD, where later ones have 112."], "first_starts_that_became_something_else_on_PET-MAD": {"cyclo[C(CH2)CCHCHCH]* + H*": 3, "cyclo[C(CH2)CHCCHCH]* + H*": 2}, "adsorption_energy_eV": {"reaction": "cyclo[C(CH2)CHCHCHCH](g) → cyclo[C(CH2)CHCHCHCH]*", "rev-vdW-DF2": -3.81, "r²SCAN+rVV10": -4.25, "optB88-vdW": -3.61, "RPBE": -2.05, "range": "2.20 eV, 64% of their mean size (0.64 eV without RPBE)", "signs": "agree"}, "formation_energy_eV": {"reaction": "6 CH4(g) → cyclo[C(CH2)CHCHCHCH]* + 9 H2(g)", "rev-vdW-DF2": 4.03, "r²SCAN+rVV10": 4.59, "optB88-vdW": 4.16, "RPBE": 6.39, "range": "2.36 eV, 49% of their mean size (0.56 eV without RPBE)", "signs": "agree"}, "desorption": {"about": "Whole, by detailed balance with an ideal gas, assuming that every collision sticks with no barrier, on 15 sites a nm². It may react sooner. The adsorbate's atoms vibrate harmonically on a rigid slab, with imaginary modes and those under 50 cm⁻¹ raised to that, which understates the entropy of what is loosely bound.", "°C": [200, 300, 400], "rev-vdW-DF2_zero_point_change_on_adsorbing_eV": -0.01, "free_energy_of_adsorption_at_10_Pa_eV": {"rev-vdW-DF2": [-2.43, -2.14, -1.86], "r²SCAN+rVV10": [-2.87, -2.58, -2.29], "optB88-vdW": [-2.23, -1.94, -1.66], "RPBE": [-0.66, -0.38, -0.09]}, "log10_rate_constant_per_s": {"rev-vdW-DF2": [-21.9, -14.9, -10.0], "r²SCAN+rVV10": [-26.6, -18.7, -13.3], "optB88-vdW": [-19.8, -13.1, -8.5], "RPBE": [-3.1, 0.6, 3.2], "range": [23.5, 19.3, 16.5], "range_without_RPBE": [6.8, 5.6, 4.8]}}, "in_rev-vdW-DF2": {"bonded": "C to 1 Ru (×5)", "bonds_to_the_slab_Å": {"C1–Ru(s)": [2.18], "C5–Ru(s)": [2.16], "C7–Ru(s)": [2.32], "C9–Ru(s)": [2.33], "C11–Ru(s)": [2.16]}, "own_bonds_Å": {"C1–C4": 1.45, "C4–C5": 1.46, "C5–C7": 1.48, "C7–C9": 1.43, "C4–C11": 1.46, "C9–C11": 1.48}, "bader_charge_e": -0.46, "bader_charges_e": {"C1": -0.14, "C4": -0.07, "C5": -0.14, "C7": -0.12, "C9": -0.12, "C11": -0.14}, "work_function_eV": {"clean": 5.3, "with_it": 4.46}, "d_band_centre_of_the_bonded_atoms_when_clean_eV": -1.46, "largest_move_of_a_slab_atom_Å": 0.1, "wavenumbers_cm-1": "80 112 118 276 330 336 370 443 579 601 643 672 734 742 755 782 858 877 918 932 961 984 1032 1165 1194 1264 1303 1322 1367 1424 2977 3050 3057 3058 3086 3099", "poses_and_their_eV_above_it_on_the_structures_mesh": [["C to 1 Ru (×5)", 0.0], ["C to 1 Ru (×6)", 0.22], ["C to 2 Ru; C to 1 Ru (×5)", 0.33]], "structure_Å": "C1 0.00 0.00 2.22; H2 -0.91 -0.45 2.63; H3 0.91 -0.44 2.63; C4 0.00 1.44 2.13; C5 1.18 2.31 2.13; H6 2.10 1.99 2.62; C7 0.70 3.70 2.20; H8 1.30 4.51 2.62; C9 -0.73 3.70 2.20; H10 -1.34 4.50 2.62; C11 -1.19 2.30 2.13; H12 -2.11 1.97 2.61; Ru(s) 0.00 -0.29 0.05; Ru(s) 1.39 2.07 -0.01; Ru(s) 0.00 4.39 0.10; Ru(s) -1.39 2.07 -0.01"}, "run_times": ["a search for a fragment's poses with the learned potential PET-MAD (76 atoms): 419 s on 16 vCPUs (AMD EPYC).", "relaxations with a learned potential, and not DFT (76 atoms): 16 s on one shared H100.", "rev-vdW-DF2 relaxation of a slab, 5 runs (64 to 76 atoms): 29 to 136 s each on 16 vCPUs (AMD EPYC, Intel Xeon).", "rev-vdW-DF2 single point on a slab, with a search for lower electronic states, 3 runs (64 to 76 atoms): 16 to 659 s each on 16 vCPUs (AMD EPYC, Intel Xeon).", "r²SCAN+rVV10 single point on a slab, with a search for lower electronic states, 2 runs (64 to 76 atoms): 111 to 130 s each on 16 vCPUs (AMD EPYC).", "optB88-vdW single point on a slab, with a search for lower electronic states, 2 runs (64 to 76 atoms): 32 to 37 s each on 16 vCPUs (AMD EPYC).", "RPBE single point on a slab, with a search for lower electronic states, 2 runs (64 to 76 atoms): 24 to 51 s each on 16 vCPUs (AMD EPYC, Intel Xeon).", "rev-vdW-DF2 force constants of an adsorbate by finite differences in the DFT code, 2 runs (76 atoms): 470 to 501 s each on 16 vCPUs (AMD EPYC)."]}